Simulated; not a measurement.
{"formula": "Cs2RbTlI4", "space_group": "P2/m", "property": "electric field gradients and quadrupole couplings", "method": {"name": "r²SCAN+rVV10", "program": "dft", "known_error": "In our tests on 74 crystals, 83 quadrupole couplings of various elements lay typically 10% from the measured ones, and within 25% four times in five, though small ones can be far off."}, "notes": ["The gradients are for atoms at rest. Vzz is the tensor's principal value of largest size. A coupling is the size of eQVzz/h, for the isotope's tabulated quadrupole moment Q (Stone, IAEA, INDC(NDS)-0833, 2021). A site's number counts its element's sites in the structure's order.", "Spin–orbit coupling is left out, which can move the gradients at and beside Tl and I. In our tests it moved some heavy elements' by next to nothing, and Bi's in Bi₂Se₃ by over half.", "We haven't compared a gradient at Tl with measurement, so the known error doesn't cover it.", "The remaining notes are on the crystal's structure and ground state.", "Without spin–orbit coupling, the gap in r²SCAN+rVV10 of a halide of Tl or Pb is typically about 10% too narrow.", "With spin–orbit coupling a gap in r²SCAN+rVV10 is usually too narrow, so it needn't be nearer the real one than the gap without."], "values": {"sites": {"Cs1": {"Vzz_1e21_V_per_m2": -2.04, "asymmetry": 0.4, "isotope": "133Cs", "quadrupole_coupling_size_MHz": 0.169, "highest_NQR_line_MHz": 0.036}, "Cs2": {"Vzz_1e21_V_per_m2": -2.63, "asymmetry": 0.37, "isotope": "133Cs", "quadrupole_coupling_size_MHz": 0.218, "highest_NQR_line_MHz": 0.046}, "Rb": {"Vzz_1e21_V_per_m2": 1.13, "asymmetry": 0.38, "isotope": "87Rb", "quadrupole_coupling_size_MHz": 3.65, "highest_NQR_line_MHz": 1.87}, "Tl": {"Vzz_1e21_V_per_m2": 1.68, "asymmetry": 0.01}, "I1": {"Vzz_1e21_V_per_m2": 5.45, "asymmetry": 0.02, "Vzz_axis": "along its bonds to Cs and Tl", "isotope": "127I", "quadrupole_coupling_size_MHz": 90.7, "highest_NQR_line_MHz": 27.2}, "I2": {"Vzz_1e21_V_per_m2": -5.33, "asymmetry": 0.12, "Vzz_axis": "along its bonds to Cs and Rb", "isotope": "127I", "quadrupole_coupling_size_MHz": 88.6, "highest_NQR_line_MHz": 26.5}}}, "structure": {"cell": {"a": 9.034, "b": 5.214, "c": 9.09, "beta": 109.3}, "sites": [["Cs", "1a", 0, 0, 0], ["Cs", "1e", 0.5, 0.5, 0], ["Rb", "1f", 0, 0.5, 0.5], ["Tl", "1g", 0.5, 0, 0.5], ["I", "2m", 0.2495, 0, 0.7301], ["I", "2n", 0.2633, 0.5, 0.2732]], "relaxed_in": "r²SCAN+rVV10", "starting_structure": "a calculated one from the Alexandria database"}, "ground_state": {"method": "r²SCAN+rVV10", "program": "dft", "energy_above_hull_meV_per_atom": 34, "magnetic_order": "none"}, "notes_on_the_results": {"notes": ["By Löwdin's projections, I1's p orbital along the axis of Vzz holds 1.78 electrons, and the two across it 1.85 each on average; I2's p orbital along the axis of Vzz holds 1.85 electrons, and the two across it 1.78 each on average. These counts move charge from anions to cations, so they compare only between sites with like neighbours, and to about 0.03 electron. In our tests an imbalance of under 0.2 electron followed the gradient poorly."]}, "run_times": {"this_property": ["r²SCAN+rVV10 single point with electric field gradients (8 atoms, 96 k-points): 33 s on 4 vCPUs (Intel Xeon).", "r²SCAN+rVV10 single point (8 atoms, 96 k-points): 31 s on 4 vCPUs (Intel Xeon).", "Together these used 4.3 vCPU-minutes."]}}